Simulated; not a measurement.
{"formula": "Y5Fe", "space_group": "C2/m", "property": "magnetic moments under pressure", "method": {"name": "r²SCAN, from cells of slightly less and more volume with the shape and atoms relaxed, at 0 K", "program": "dft", "known_error": "In our tests of r²SCAN on three strongly magnetic metals, the net moment's fall with pressure was within 12% of the measured one in two of them, but three times too small in YFe₂, and in 29 crystals whose d ln m/d ln V was 1 or more, another meta-GGA found no magnetic order in half, and typically differed by a factor of two in the rest."}, "notes": ["The remaining notes are on the crystal's structure and ground state.", "r²SCAN puts the magnetic metals Cr, Fe and Co too low in energy beside many of their compounds, so one that has been made can seem unstable, most of all where that element is among its competing phases.", "r²SCAN can give a metal moments that are too large, or that the real one lacks, and can choose the wrong order."], "values": {"log_moment_slope_with_log_volume": 0.44, "hydrostatic_bulk_modulus_GPa": 43.1}, "structure": {"cell": {"a": 12.234, "b": 3.6, "c": 8.602, "beta": 111.66}, "sites": [["Y", "2a", 0, 0, 0], ["Y", "4i", 0.3305, 0, 0.206], ["Y", "4i", 0.3706, 0, 0.6303], ["Fe", "2c", 0, 0, 0.5]], "relaxed_in": "r²SCAN", "starting_structure": "a calculated one from the Alexandria database"}, "ground_state": {"method": "r²SCAN", "program": "dft", "energy_above_hull_meV_per_atom": 123, "magnetic_order": "antiferromagnetic"}, "notes_on_the_results": {"notes": ["With 2% less and more volume (steps of 0.02 in ln V), and the shape and atoms relaxed, in the same magnetic order, the pressure changes by +0.89 and −0.83 GPa, which is a bulk modulus of 43.1 GPa. Each 1% of volume changes a by 0.35%, b by 0.27% and c by 0.39%, and the angles too.", "The integral of the spin density's size, which is 0.96 μB per atom, changes by −0.93% when squeezed and by +0.83% when stretched, so d ln m/d ln V is 0.44.", "The remaining notes are on the crystal's structure and ground state.", "Against the structure on which the magnetic orders were first compared, the lowest one's relaxation shifts atoms by up to 0.04 Å."]}, "run_times": {"this_property": ["r²SCAN relaxation in a fixed cell, 7 runs (12 atoms, 240 k-points, spin-polarised): from 54 s (1 step) to 2.8 min (4 steps) on 16 vCPUs, summing to 15 min."]}}